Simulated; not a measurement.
{"formula": "MoSeS", "space_group": "R3m", "property": "shifts of the vibrations at Γ with pressure", "method": {"name": "harmonic modes at Γ, from force constants by displacements in r²SCAN+rVV10, in cells with 2% less and more volume, with the shape and atoms relaxed", "program": "The DFT code, with our own scripts for the modes and their slopes", "known_error": "In our tests on 14 insulators without moments, half of 62 measured slopes, all under 10 cm⁻¹ per GPa, were met within 0.4, and nine in ten within 1.1."}, "notes": ["A Grüneisen parameter is −d ln ν/d ln V, and a slope is that times the frequency over the bulk modulus, both at zero pressure and 0 K.", "Polar modes are taken at their transverse frequencies.", "In our tests, two codes' Grüneisen parameters differed by up to 0.15 for lines above 170 cm⁻¹, and mostly by up to 0.4 for those from 90 to 150, and none under 90 was compared."], "caution": "The crystal's structure or ground state is in some doubt; see the notes after the results.", "structure": {"cell": {"a": 3.241, "c": 19.07}, "sites": [["Mo", "3a", 0, 0, 0], ["Se", "3a", 0, 0, 0.2447], ["S", "3a", 0, 0, 0.4131]], "relaxed_in": "r²SCAN+rVV10", "starting_structure": "a calculated one from the Open Quantum Materials Database"}, "values": {"highest_mode_slope_cm-1_per_GPa": 2.2, "highest_mode_gruneisen_parameter": 0.2, "least_gruneisen_parameter_of_modes_from_50_cm-1": 0.2, "modes": [{"frequency_cm-1": 209, "symmetry": "E", "allowed_in": "Raman and infrared", "gruneisen_parameter": 0.35, "slope_cm-1_per_GPa": 1.8, "kinetic_energy_and_motion": "Se 58%, S 27%, Mo 15%"}, {"frequency_cm-1": 298, "symmetry": "A1", "allowed_in": "Raman and infrared", "gruneisen_parameter": 0.4, "slope_cm-1_per_GPa": 3.0, "kinetic_energy_and_motion": "Se 61%, Mo 21%, S 18%; stretches Mo–Se"}, {"frequency_cm-1": 353, "symmetry": "E", "allowed_in": "Raman and infrared", "gruneisen_parameter": 0.25, "slope_cm-1_per_GPa": 2.2, "kinetic_energy_and_motion": "S 58%, Mo 38%; stretches Mo–S"}, {"frequency_cm-1": 440, "symmetry": "A1", "allowed_in": "Raman and infrared", "gruneisen_parameter": 0.2, "slope_cm-1_per_GPa": 2.2, "kinetic_energy_and_motion": "S 67%, Mo 32%; stretches Mo–S"}], "bulk_modulus_GPa": 39, "percent_change_of_axes_for_1_percent_of_volume": {"a": 0.1, "c": 0.8}}, "ground_state": {"method": "r²SCAN+rVV10", "program": "dft", "energy_above_hull_meV_per_atom": 7, "magnetic_order": "none"}, "notes_on_the_results": {"notes": ["A separate calculation of its harmonic spectrum, by frozen waves, found no imaginary mode at its own wavevectors.", "The remaining notes are on the crystal's structure and ground state.", "At its size, the gap in r²SCAN+rVV10 is typically 20 to 40% too narrow, by our tests, and can be under half the real one."]}, "run_times": {"this_property": ["r²SCAN+rVV10 relaxation in a fixed cell, 5 runs (3 atoms, 722 k-points): from 5 s (1 step) to 10 s (4 steps) on 4 vCPUs (AMD EPYC), summing to 40 s.", "r²SCAN+rVV10 finite-difference Γ-point phonons with their ground state, 3 runs (3 atoms, 338 k-points): 23 to 25 s each on 4 vCPUs (AMD EPYC), summing to 73 s.", "Together these used 7.5 vCPU-minutes."]}}